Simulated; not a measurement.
{"formula": "Na2Ni2TeO6", "space_group": "C2/m", "property": "magnetic ground state among collinear orders", "method": {"name": "r²SCAN+U (U = 2.4 eV on Ni)", "program": "dft", "known_error": "On oxides and halides with a U in our tests, it told rightly whether a magnet has a net moment or is an antiferromagnet in 158 of 184, missed measured ordered moments by 0.3 μB on average, and gave an order to 10 of 11 that really have none. Its competing phases and elements may have used any of our builds. Put on one zero, their energies agreed within 0.13 meV per atom in nine of ten, but about one magnetic run in fifty ended in another state."}, "notes": ["The moments are spins alone, and a site's is that within a sphere whose radius is about 0.4 of its atom's shortest bond.", "A label such as O2 counts that element's sites, in the structure's order.", "The values with spin–orbit coupling rest on a further run, with no atom moved and the spins started along c. All the others leave it out.", "In our tests on oxides of divalent Mn or Ni, the gap in r²SCAN with a U was mostly too narrow, by up to 1.8 eV."], "caution": "Some of these results are doubtful; see the notes after them.", "structure": {"cell": {"a": 5.275, "b": 8.986, "c": 5.758, "beta": 109.59}, "sites": [["Na", "4g", 0, 0.1785, 0], ["Ni", "4h", 0, 0.3351, 0.5], ["Te", "2c", 0, 0, 0.5], ["O", "4i", 0.2357, 0, 0.3044], ["O", "8j", 0.2234, 0.1583, 0.6958]], "relaxed_in": "r²SCAN+U (U = 2.4 eV on Ni)", "starting_structure": "a calculated one from the Open Quantum Materials Database"}, "values": {"magnetic_order": "antiferromagnetic", "kind_of_order_is_decided_in_this_method": true, "net_moment_μB_per_formula_unit": 0.0, "site_moments_μB": {"Ni": [1.69, -1.69], "O2": [0.08, -0.08]}, "with_spin_orbit": {"sizes_of_spin_moments_μB": {"Ni": 1.69}}, "without_it_on_the_same_k_points": {"sizes_of_spin_moments_μB": {"Ni": 1.69}}, "list_of_orders": [{"order": "the ground state's order (spins opposed in all of the Ni–Ni pairs at 2.96 Å, none at 3.05 Å, all at 5.68 Å and all at 5.76 Å)", "energy_meV_per_magnetic_atom": -4.5}, {"order": "spins opposed in all of the Ni–Ni pairs at 2.96 Å, none at 3.05 Å, none at 5.68 Å and none at 5.76 Å", "energy_meV_per_magnetic_atom": -4.5}, {"order": "spins opposed in none of the Ni–Ni pairs at 2.96 Å, half at 3.05 Å, half at 5.68 Å and none at 5.76 Å", "energy_meV_per_magnetic_atom": -3.9}, {"order": "spins opposed in none of the Ni–Ni pairs at 2.96 Å, half at 3.05 Å, half at 5.68 Å and all at 5.76 Å", "energy_meV_per_magnetic_atom": -3.8}, {"order": "parallel spins", "energy_meV_per_magnetic_atom": 0}]}, "ground_state": {"method": "r²SCAN+U", "program": "dft", "energy_above_hull_meV_per_atom": 0}, "notes_on_the_results": {"notes": ["By their coarse meshes of k-points, the list's energies can be several meV off.", "Spins are opposed in all of the Ni–Ni pairs at 2.96 Å and in none at 3.05 Å.", "This is the lowest state found from 13 collinear starts. The list's distances and energies, per Ni, are from rougher runs with fewer k-points, on the structure relaxed from parallel spins. With the full k-points, and relaxed only where that promised a gain, this state lies 4.5 meV per Ni below parallel spins. Relaxing this order promised next to no gain, so its structure is the one to which the parallel start relaxed. The list leaves out further states, from −0.1 up."]}}